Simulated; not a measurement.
{"film": "amorphous Ga–Zn oxide (Ga:Zn = 2:1)", "defect": "an oxygen vacancy", "series": "Oxygen vacancies in amorphous Ga–Zn oxide (Ga:Zn = 2:1), from site to site", "method": "Plane-wave PAW DFT in our DFT code, at the one k-point (¼, ¼, ¼) and at the film's own fixed lattice. r²SCAN found the structures, with the middle of a smooth cutoff at 330 eV in the searches and then at 540 eV. HSE06, DD-PBE0 and HISS are single points at those structures, at 510 eV. DD-PBE0 has 1/ε∞ = 0.313 of exact exchange, by the film's calculated ε∞, and HISS is a double range-separated hybrid. An even number of electrons was relaxed without spin, and then tested for a lower magnetic state in r²SCAN, but in the hybrids only at saddles with a narrow gap. \"HSE06, relaxed\" is no single point, but has each structure converged again in HSE06. At each charge DFT relaxed starting structures about the site, and for a full shell that stayed there a learned potential proposed more. The lowest form at the site was taken, which needn't be the lowest in the cell. Where hops were searched, it then settled, step by step, into any lower minimum that it reaches with its electrons kept, either over less than 0.2 eV or, if that minimum is no hop away, by a way no higher than its lowest hop. Values are for the settled form unless they say otherwise. A vacancy lies at that O site of the perfect film which is left over when all O are matched to those by the least movement, so it can move while trapped electrons stay on some of the same metals. An ionised one often settles at another site, and its main level then includes that move. Annealing, which wasn't done, would let an ionised one find lower sites and the glass close up further about it, and so raise its levels. A formation energy has the Fermi level at the conduction edge, counts O from ½O₂ and H from ½H₂ at rest, and has Kumagai and Oba's correction for a charge's images. A level (q/q′) is the Fermi level at which those charges tie. Levels are counted from the same method's conduction edge in the perfect cell, with its atoms at rest, so a negative one is in the gap and a positive one in the band. That edge is at Γ, from a 2×2×2 mesh. Electrons that spread over more than a quarter of the atoms are the band's, and give no value. Atoms' shares and charges, lengths and harmonic wavenumbers are r²SCAN's. A free energy adds the ideal gas and three modes for each atom that comes or goes, and no other change in the film's vibrations or edges. To see whether the glass itself had relaxed, each full shell's form was undone, with any missing O put back in the best of up to 25 holes. A form one hop away wasn't, and may include such a gain. It's the end of one of the lowest few hops, and others may end lower. In, Ga and Zn count as bonded to O within 2.65, 2.35 and 2.5 Å, and to H within 2.45, 2.2 and 2.25. A bond to O is broken or made if it passes that by 0.15 Å on both sides. Coordinates are in Å from the O, the vacant site, the H or the middle of two H.", "film's_making": "The film is modelled by 8 cubic, periodic and stoichiometric cells of 168 atoms, with no surface and no hydrogen of their own. A learned potential cooled each from a melt, at 10 K/ps from 1,900 to 700 K, at no pressure. r²SCAN relaxed the cells to zero pressure, though a cube keeps a shear stress of about 1 GPa, and aged them: it put a vacancy (neutral, and +2) or a proton at each O, or a hydride beside each metal atom, relaxed, undid that and relaxed again, and kept any form that was over 0.04 eV lower with no O–O or metal–metal bond. A wider search can still find lower ones. A sputtered or ALD film isn't made so, and its structure may differ.", "known_errors": "At 34 sites r²SCAN's search was repeated with twice the effort and another seed. Of their 60 forms, 49 kept their energy within 0.05 eV. Seven came out lower, by up to 0.4 eV (about 30% of r²SCAN's gap), and four higher, by up to 0.75. Forms in five compositions were relaxed again in cells eight times as large, in r²SCAN at the lower cutoff and with no new search. Some bare vacancies then gave their electrons to the band, and fell by 0.4 to 1.5 eV (30% of r²SCAN's gap or more), so the small cell can hold forms that a film wouldn't. They were all three neutral ones whose filled level lay within 0.3 eV of the conduction edge, three of 13 from there to 0.7, and seven of nine at +1 within 0.6, but none of 13 deeper forms. With electrons kept at the defect, 39 levels moved by 0.05 eV (root mean square; 4% of that gap), and 81 formation energies by 0.06, but 20 others, in which more than five atoms move over 0.5 Å, by 0.18 (15%). At the same structures, 16 r²SCAN levels differed in VASP by 0.04 eV, and 40 formation energies by 0.07 (root mean squares; 3 and 5% of the gap). From each method's conduction edge, 29 levels lay on average 0.57 eV higher in r²SCAN than in the RPA with G₀W₀'s edge, and 0.40 higher in HSE06 (19 and 14% of G₀W₀'s gap). DD-PBE0's and HISS's differed from the RPA's by 2 and 5% of it (root mean squares), though their gaps are 17% wider. Where the ionised vacancy barely stays at its site, how far it settles depends on the search. ", "lab_check": "We found no measured thermodynamic level or formation energy of this defect in an amorphous film, so those and their trends with composition are unchecked. In crystalline ZnO, each method makes the vacancy deep, with no stable +1 charge, as is observed. Its filled level's depth there was 32% (1.0 eV) less than its absorption peak's energy in HSE06, which misses our bar of 0.8 eV, and 9 to 11% less in DD-PBE0 and HISS. With no bar set, 53 neutral vacancies' filled levels in amorphous InGaZnO₄ were compared with the mean optical depths of states in two sorts of transistor, which were put down to vacancies only by comparison with DFT. On average HSE06's were 17 and 31% too shallow, DD-PBE0's 36 and 13% too deep, and HISS's within 15%. HSE06's gap of amorphous InGaZnO₄ is 21% under measured ones, and DD-PBE0's and HISS's are 8 to 9% over.", "cell": {"atoms": "Ga48 Zn24 O96", "side_Å": 12.83, "film's_density_g/cm³": 5.08}, "site": "cell 1, site 101 (Ga2Zn), an O that was chosen at random, apart from its cell's others", "that_O_in_the_perfect_film": {"its_metals_(and_how_many_O_each_has)": "Ga at 1.84 Å (4 O), Ga at 1.86 Å (4 O), Zn at 1.99 Å (4 O)", "Bader_charge_e": -1.31, "electron's_potential_energy_over_the_mean_at_O_eV": 0.02, "atoms_within_3.5_Å_xyz": "O 0.00 0.00 0.00; Ga -0.49 -1.78 -0.05; Ga 0.81 0.57 1.57; Zn -1.12 1.25 -1.07; O -1.82 -1.78 1.20; O 2.53 -0.01 1.30; O -2.51 -0.22 -1.44; O 0.93 -2.72 0.85; O -0.16 -0.20 3.02; O 0.04 2.02 -2.42; Ga -2.20 -0.27 2.25; O 0.68 2.38 1.97; O -1.67 2.84 -0.12; Ga 2.57 -1.84 0.95; O -0.62 -2.96 -1.43; O -1.89 1.55 2.31"}, "cell's_gap_eV": {"r²SCAN": 2.09, "HSE06": 3.31, "DD-PBE0": 4.66, "HISS": 4.27, "HSE06, relaxed": 3.34}, "calculated_static_permittivity_in_the_correction": 10.4, "charges": [{"charge": "+2", "starting_structures": "23, of which 7 went to another place or bonding", "film's_change": {"furthest_move": "Ga by 1.16 Å", "move_over_0.5_Å": "2 Ga and 2 Zn", "bonds_broken": "1 Ga–O and 2 Zn–O", "bonds_made": "2 Ga–O and 1 Zn–O"}, "atoms_within_3.5_Å_xyz": "Zn -1.51 1.54 -1.41; O 2.39 0.08 1.23; O -1.73 -1.69 1.33; Ga -0.81 -2.81 0.33; O -2.58 -0.08 -1.46; Ga 1.40 0.92 2.51; O 0.06 1.94 -2.40; Ga -2.35 -0.15 2.07; Ga 2.43 -1.78 0.96; O 0.98 -2.94 0.86; O -0.01 -0.05 3.23; O 0.71 2.57 2.03; O -1.93 1.58 2.24; O -1.72 2.91 -0.12; O -0.65 -3.11 -1.44", "formation_energy_eV": {"r²SCAN": 5.29, "HSE06": 5.7, "DD-PBE0": 6.84, "HISS": 6.71, "HSE06, relaxed": 5.75}, "of_which_the_images'_correction_in_r²SCAN_eV": 0.46, "a_lower_form_one_hop_away": {"hop": "the vacancy moves", "barrier_in_r²SCAN_eV": 0.8, "formation_energy_eV": {"r²SCAN": 3.62, "HSE06": 3.97, "DD-PBE0": 5.17, "HISS": 4.99, "HSE06, relaxed": 4.01}}}, {"charge": "+1", "starting_structures": "4, of which 1 gave electrons to the conduction band", "trapped_electrons": {"of_the_highest_filled_level": "Ga with 3 O has 46% (and gains 0.59 e)"}, "film's_change": {"furthest_move": "Ga by 1.15 Å", "move_over_0.5_Å": "1 Ga", "bonds_broken": "1 Zn–O", "bonds_made": "1 Ga–O"}, "trapped_electrons'_Kohn–Sham_level_eV": {"r²SCAN": -1.13, "HSE06": -1.76, "DD-PBE0": -2.94, "HISS": -2.38, "HSE06, relaxed": -1.78}, "formation_energy_eV": {"r²SCAN": 4.96, "HSE06": 5.15, "DD-PBE0": 5.77, "HISS": 5.82, "HSE06, relaxed": 5.18}, "of_which_the_images'_correction_in_r²SCAN_eV": 0.12}, {"charge": "0", "starting_structures": "31, of which 4 gave electrons to the conduction band", "trapped_electrons": {"of_the_highest_filled_level": "Ga with 3 O has 19% (and gains 0.62 e), Ga with 3 O has 18% (and gains 0.61 e)", "closest_of_those_metals": "Ga–Ga at 2.60 Å, against 3.14 in the perfect film"}, "film's_change": {"furthest_move": "Ga by 0.37 Å"}, "atoms_within_3.5_Å_xyz": "Ga 0.63 0.39 1.32; Ga -0.38 -1.61 -0.01; Zn -1.28 1.35 -1.25; O 2.45 -0.04 1.23; O -1.82 -1.75 1.15; O -2.50 -0.16 -1.44; O 0.63 2.18 1.84; O -0.22 -0.25 2.99; O 0.96 -2.75 0.89; O 0.14 1.91 -2.40; Ga -2.21 -0.28 2.27; O -0.57 -2.88 -1.37; O -1.68 2.85 -0.17; Ga 2.60 -1.87 0.96; O -1.93 1.53 2.26", "trapped_electrons'_Kohn–Sham_level_eV": {"r²SCAN": -1.68, "HSE06": -2.46, "DD-PBE0": -3.65, "HISS": -3.11, "HSE06, relaxed": -2.47}, "formation_energy_eV": {"r²SCAN": 4.38, "HSE06": 4.23, "DD-PBE0": 4.36, "HISS": 4.66, "HSE06, relaxed": 4.23}}], "level_(+2/0)_from_the_conduction_edge_eV": {"r²SCAN": -0.45, "HSE06": -0.74, "DD-PBE0": -1.24, "HISS": -1.02, "HSE06, relaxed": -0.76}, "that_level_with_the_lower_forms_one_hop_away_eV": {"r²SCAN": 0.38, "HSE06": 0.13, "DD-PBE0": -0.4, "HISS": -0.16, "HSE06, relaxed": 0.11}, "stable_charge_at_the_conduction_edge,_before_any_hop": {"r²SCAN": "0", "HSE06": "0", "DD-PBE0": "0", "HISS": "0", "HSE06, relaxed": "0"}, "those_methods_agree_on_it": true, "levels_with_every_charge_at_the_chosen_site_eV": {"(+2/+1)": {"r²SCAN": -0.33, "HSE06": -0.55, "DD-PBE0": -1.07, "HISS": -0.89, "HSE06, relaxed": -0.58}, "(+1/0)": {"r²SCAN": -0.58, "HSE06": -0.92, "DD-PBE0": -1.41, "HISS": -1.15, "HSE06, relaxed": -0.95}}, "correlation_energy_U_there,_the_second_electron's_level_less_the_first's_eV": {"r²SCAN": -0.25, "HSE06": -0.37, "DD-PBE0": -0.35, "HISS": -0.27, "HSE06, relaxed": -0.37}, "notes": ["In r²SCAN, HSE06 and relaxed HSE06, the other charge is the stable one after that hop."], "note_on_the_runs": "A run of rough relaxations has up to four, with the time of all and the steps of the longest.", "run_times": ["rough r²SCAN relaxations of a search, in our DFT code, 27 runs (167 to 168 atoms): 80 to 2,337 s each on 4 vCPUs (AMD EPYC, Intel Xeon).", "relaxations with a learned potential, and not DFT, 2 runs (167 atoms): 6 to 7 s each on one shared H100.", "r²SCAN relaxation and single point, in our DFT code, 3 runs (167 atoms): 417 to 592 s each on 8 vCPUs (Intel Xeon).", "single points in HSE06, DD-PBE0, HISS, with the search for lower states, in our DFT code, 3 runs (167 atoms): 40 to 102 s each on one H100.", "HSE06 relaxation and single point, in our DFT code, 3 runs (167 atoms): 24 to 44 s each on one H100.", "the molecule O₂ in each method, in our DFT code (2 atoms): 43 s on one H200.", "r²SCAN force constants by finite differences, in our DFT code (168 atoms): 450 s on 8 vCPUs (Intel Xeon).", "rough r²SCAN relaxations of a search, in our DFT code (168 atoms): 7 s on one H200.", "r²SCAN relaxation and single point, in our DFT code (168 atoms): 11 s on one H200.", "single points in HSE06, DD-PBE0, HISS, with the search for lower states, in our DFT code (168 atoms): 36 s on one H200.", "HSE06 relaxation and single point, in our DFT code (168 atoms): 18 s on one H200.", "single points in r²SCAN, HSE06, DD-PBE0, HISS, with the search for lower states, in our DFT code (168 atoms): 130 s on one H200.", "single points in HSE06, with the search for lower states, in our DFT code (168 atoms): 34 s on one H200."]}